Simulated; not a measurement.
{"property": "capture of carriers at a defect's level", "host": "4H-SiC", "formula": "SiC", "space_group": "P6_3mc", "defect": "B on a site of C next to P on a site of Si", "symbol": "B_C–P_Si", "level": "(+1/0)", "lies_on": "the quasi-cubic site of C and the quasi-cubic site of Si", "series": ["Capture at the levels of B_C–P_Si in 4H-SiC", "Capture at the (+1/0) level of B_C in 4H-SiC, alone and with a neighbouring defect", "Capture at the (+1/0) level of P_Si in 4H-SiC, alone and with a neighbouring defect"], "method": "Every value is calculated by DFT, and not measured, in our plane-wave PAW DFT code. Each is under its method's name: the screened hybrid HSE06; DD-r²SCAN, which is r²SCAN with a share of 1/ε∞ = 0.151 of unscreened exact exchange; the middle-range hybrid HISS; or plain r²SCAN, whose gap is too narrow. The cell has 160 sites, on r²SCAN's lattice, with a shifted 2×2×2 k-mesh and smooth cutoffs centred on 390 eV (HSE06, DD-r²SCAN, HISS and r²SCAN). Each charge's start came from a search of many sites, shapes and spins in r²SCAN and HSE06, on an earlier build. HSE06 relaxed those starts. To find two states that a downhill path joins, one charge's structure is then given the other charge and relaxed. Each method relaxed both states at those spins, and followed each along the line through the minima, with closed shells kept unpolarised. Lower electronic states were searched for at both minima's structures, and not at the other points. The points take a looser SCF tolerance than the default, which moved a test's energy by under 0.2 meV. Where the carrier leaves its orbital on the defect, the difference of the two curves is extended as a straight line. Levels have Kumagai and Oba's correction (Phys. Rev. B 89, 195205), and count from that method's own band edges. The ions beyond the cell are added, as a second vibration that a point charge displaces, to the relaxation energies, Huang–Rhys factors, light, barriers and cross-sections. Cross-sections follow Alkauskas, Yan and Van de Walle (Phys. Rev. B 90, 075202), on each method's anharmonic curves. All take HSE06's electron–phonon coupling with the bands within 26 meV of the edge, uncorrected for the cell's charge, and a point charge's Sommerfeld factor at HSE06's harmonic mean mass. That analysis is by our own code. There is no spin–orbit coupling, dispersion term, vibrational entropy or narrowing of the gap by vibrations.", "lab_check": {"result": "This kind missed most of the marks that were set before it was compared with measurements. Only its levels passed. The figures are HSE06's, mostly for Si, Ge and GaN, and no gate oxide or silicon nitride was checked.", "levels": "Passed in HSE06 and DD-r²SCAN, and missed in the other two. 55 of 57 were found, and missed by 0.13 eV on average (10% of the gap), and by up to 0.67. DD-r²SCAN's missed by 0.13, HISS's by 0.18 and r²SCAN's by 0.28. Differences within a host missed by 0.14 eV, which is 90% of their mean size, though those over 0.2 eV had the right sign in 93% of pairs. The only three in oxides (Ga₂O₃ and ZnO) were all about 0.4 eV too shallow (34 to 71% of their depth). HSE06's gaps of GaN and AlN are 8% too narrow, and the other hybrids' 5 to 16% too wide. Oxides' gaps may be further off.", "relaxation_energies": "Missed. 20 were too large by 0.17 eV on average (53% of the measured mean), as an offset and not a factor, and the other hybrids' were larger still. In GaN about 0.07 eV of that comes from how the measured ones are defined. Changes within a host were good to 28%, and those over 0.1 eV had the right sign in 96% of pairs. Ten phonon energies were 37% too low, largely as they leave out the ions beyond the cell.", "light": "Missed. All 16 energies were too low, by 0.45 eV on average (17%; DD-r²SCAN's missed by 12% and HISS's by 11%) and by up to 1.3 in ZnO, though changes over 0.2 eV within a host all had the right sign. Ten widths in GaN were within 11% on average, but their order was unreliable.", "cross_sections": "Missed badly. 30 of 44 got a value. The 16 that release under three times their relaxation energy were off by a median factor of 10, and by up to 10⁵. The other 14 were off by a median factor of about 6,000, and by up to 10¹⁰ or more, nearly all too low, as were all 7 at attractive centres.", "barriers": "Missed. The cross-sections' own had a value for only 11, which missed by 0.02 eV on average, or as much as their size. Of the 16 classical barriers on the curves, 8 were under 0.1 eV, and the rest were 0.12 to 2.3 eV. So a high barrier or a small cross-section here doesn't show that the real capture is slow."}, "known_error": "A random sample, of 69 levels of 25 defects, was repeated in HSE06 in a cell about twice as large, at one k-point. In gaps over 2 eV the levels moved by 0.3% of the gap on average, the relaxation energies by 1.5% of their mean and the barriers by 5% of theirs. In narrower gaps those were 1.3%, 7% and 27%, the last mostly in a few cases. Cross-sections typically moved under twofold, but at worst by over 10⁵ (in Ge). By the later, fuller set of those repeats, about one in nine distances between the minima, and one in seven Huang–Rhys factors, moved by 10% or more. Searching 26 crossings in all coordinates changed their barriers by about 20% of their mean, and lowered 5 by over 0.1 eV. In a small cell, VASP's HSE06 repeated 172 sums of the two relaxation energies to 0.3% of their mean in the wider gaps, and to 0.5% in the narrower. In one more it ended in another electronic state, and was 55% higher. A barrier that rests on an extended curve is rough. Searching 61 defects again, with three times the random moves, found a lower state at 7 of their 183 stable charges (4%).", "definitions": "Q is the mass-weighted distance along the straight line from the higher charge's minimum (x = 0) to the lower's (x = 1). A charge's relaxation energy is its energy at the other's structure above its own minimum. Its phonon energy is from the cell's curvature along Q about that minimum, and its Huang–Rhys factor counts the phonons in its relaxation. A barrier on the curves is the least classical energy at which the two states meet, with the carrier at its band's edge. Tunnelling or a crossing off the line can make a real activation energy far lower, and a repulsive centre's field adds to it. Marcus's is (released − λ)²/4λ, for the mean relaxation energy λ, where the two are within twofold. A capture is inverted if it releases more than the final charge's relaxation energy. Light's energies are vertical ones, between the level and that band's edge. They're given where they lie in the gap and both charges keep the carrier on the defect, and don't show that it glows. A width is at half height, for a Gaussian. It takes one vibration along the line for all those in the cell, and so is narrower than they would give wherever soft and stiff ones both take part. A cross-section is for direct capture by many phonons alone, into one final structure, and is the coefficient over √(3kT/m), with the density-of-states mass. It leaves out capture through excited or hydrogen-like states, other vibrations, Auger capture and light, so a real one can be far larger. The carrier is taken to be in its band, though many oxides trap holes by themselves. A host's atom between the sites, with an empty site beside it, has sometimes just swung aside by about 1 Å, with its bonds whole. A small v is a vacancy.", "notes_with_values_in_HSE06_unless_they_name_another_method": ["Some of these results are doubtful; see the notes after them."], "band_gap_eV": {"HSE06": 3.14, "DD-r²SCAN": 3.5, "HISS": 3.68, "r²SCAN": 2.61}, "level_above_valence_band_eV": {"HSE06": 0.11, "DD-r²SCAN": 0.26, "HISS": 0.3, "r²SCAN": -0.09}, "distance_between_the_minima_u½Å": {"HSE06": 0.76, "DD-r²SCAN": 0.78, "HISS": 0.84, "r²SCAN": 0.51}, "longest_move_of_an_atom_Å": {"HSE06": 0.06, "DD-r²SCAN": 0.06, "HISS": 0.08, "r²SCAN": 0.04}, "part_of_each_relaxation_energy_from_ions_beyond_the_cell_eV": 0.09, "states": [{"charge": 1, "net_spin_μB": 1, "structure_in_HSE06": "One B lies on a 4-fold site of C, with 1 P at 1.87 Å and 3 Si at 1.96 to 2.05 Å. One P lies on a 4-fold site of Si, with 3 C at 1.82 Å and 1 B at 1.87 Å. Those two atoms are 1.87 Å apart.", "relaxation_is_a_rough_one_from_an_extended_curve_in": "DD-r²SCAN and r²SCAN", "relaxation_energy_eV": {"HSE06": 0.29, "DD-r²SCAN": 0.33, "HISS": 0.41, "r²SCAN": 0.14}, "phonon_energy_meV": {"HSE06": 58, "DD-r²SCAN": 58, "HISS": 63, "r²SCAN": 46}, "Huang_Rhys_factor": {"HSE06": 4.3, "DD-r²SCAN": 4.8, "HISS": 5.8, "r²SCAN": 1.9}}, {"charge": 0, "net_spin_μB": 0, "structure_in_HSE06": "One B lies on a 4-fold site of C, with 1 P at 1.85 Å and 3 Si at 1.94 Å. One P lies on a 4-fold site of Si, with 3 C at 1.83 Å and 1 B at 1.85 Å. Those two atoms are 1.85 Å apart.", "relaxation_energy_eV": {"HSE06": 0.4, "DD-r²SCAN": 0.42, "HISS": 0.51, "r²SCAN": 0.23}, "phonon_energy_meV": {"HSE06": 68, "DD-r²SCAN": 68, "HISS": 73, "r²SCAN": 68}, "Huang_Rhys_factor": {"HSE06": 5.3, "DD-r²SCAN": 5.5, "HISS": 6.5, "r²SCAN": 2.9}}], "electron_capture": {"reaction": "B_C–P_Si(+1) + e⁻ → B_C–P_Si(0)", "centre": "attractive", "energy_released_eV": {"HSE06": 3.03, "DD-r²SCAN": 3.24, "HISS": 3.38, "r²SCAN": 2.7}, "barrier_on_the_curves_eV": {"HSE06": "over 2.5", "DD-r²SCAN": "over 2.5", "HISS": "over 2.5", "r²SCAN": "over 2.5"}, "Marcus's_barrier_eV": {"HSE06": "over 2.5", "DD-r²SCAN": "over 2.5", "HISS": "over 2.5", "r²SCAN": "over 2.5"}, "emitted_light_eV": {"HSE06": 2.63, "DD-r²SCAN": 2.83, "HISS": 2.87, "r²SCAN": 2.47}, "its_width_at_0_K_eV": {"HSE06": 0.43, "DD-r²SCAN": 0.44, "HISS": 0.48, "r²SCAN": 0.37}, "doubts_on_the_cross_section": "In HSE06 the capture releases over three times its relaxation energy, where one vibration gives far too little, and other routes usually take over. An attractive centre often captures much faster through its hydrogen-like states.", "direct_multiphonon_cross_section_at_300_K_cm²": {"HSE06": "under 1e-24", "DD-r²SCAN": "under 1e-24", "HISS": "under 1e-24", "r²SCAN": "under 1e-24"}, "in_HSE06": {"coupling_eV_per_u½Å": 0.0094, "coupling_taken_at": "B_C–P_Si(+1)", "Sommerfeld_factor_at_300_K": 9.5}}, "hole_capture": {"reaction": "B_C–P_Si(0) + h⁺ → B_C–P_Si(+1)", "centre": "neutral", "energy_released_eV": {"HSE06": 0.11, "DD-r²SCAN": 0.26, "HISS": 0.3, "r²SCAN": -0.09}, "barrier_rests_on_an_extended_curve_in": "DD-r²SCAN and HISS", "barrier_on_the_curves_eV": {"HSE06": 0.04, "DD-r²SCAN": 0.0, "HISS": 0.01}, "Marcus's_barrier_eV": {"HSE06": 0.04, "DD-r²SCAN": 0.01, "HISS": 0.01, "r²SCAN": 0.11}, "absorbed_light_that_frees_the_carrier_eV": {"HSE06": 0.51, "DD-r²SCAN": 0.68, "HISS": 0.81, "r²SCAN": 0.14}, "doubts_on_the_cross_section": "A value over 2.6e-14 cm² passes what s-wave scattering allows at 300 K, so it only shows that the capture is very fast.", "direct_multiphonon_cross_section_at_300_K_cm²": {"HSE06": 2.3e-14, "DD-r²SCAN": 6.8e-14, "HISS": 5.7e-14, "r²SCAN": 2.7e-16}, "its_range_among_the_hybrids_in_decades": 0.5, "in_HSE06": {"coupling_eV_per_u½Å": 0.17, "coupling_taken_at": "B_C–P_Si(+1)", "Sommerfeld_factor_at_300_K": 1.0, "coefficient_at_300_K_cm³_per_s": 2.1e-07, "cross_section_cm²": {"150 K": 3.3e-14, "450 K": 1.8e-14}, "its_activation_energy_near_300_K_eV": -0.01}}, "agreement_between_methods": {"the_level_lies": {"in the gap's lower half": "HSE06, DD-r²SCAN and HISS", "outside the gap": "r²SCAN"}, "the_lower_barrier_on_the_curves_is": {"the hole's": "HSE06, DD-r²SCAN, HISS and r²SCAN"}, "the_electron's_capture_is": {"inverted": "HSE06, DD-r²SCAN, HISS and r²SCAN"}, "the_hole's_capture_is": {"not inverted": "HSE06, DD-r²SCAN, HISS and r²SCAN"}, "range_of_λ_among_the_hybrids_as_percent_of_its_mean": 29}, "atoms_in_HSE06": {"orbital_that_takes_the_carrier": "By Löwdin's projections at x = 0.5 and one k-point, which can make like atoms differ, it has 26% on B1 (mostly p), 9% on Si3 (mostly p), 6% on C4 (mostly p) and 6% on C6 (mostly p), and 16% on the half of the atoms that is furthest from the defect.", "bonds_and_near_distances_that_change_most_Å_from_+1_to_0": ["Si3–B1 2.049 → 1.939", "Si3–C9 1.862 → 1.904", "Si4–C6 1.908 → 1.870", "Si2–B1 1.976 → 1.940", "Si5–C7 1.899 → 1.868", "Si2–C8 1.868 → 1.894"], "columns": "atom | place at x = 0, in Å from the defect's middle | move to x = 1, in Å | moments at x = 0 and 1, in μB | Bader charges likewise", "nearest_atoms": ["B1 | 0.01 -0.02 0.93 | -0.01 0.05 0.03 | 0.24 0.00 | -1.36 -1.73", "P1 | -0.01 0.02 -0.93 | 0.00 0.00 0.04 | 0.03 0.00 | 1.53 1.50", "C1 | 1.49 0.89 -1.51 | 0.00 0.00 0.01 | 0.01 0.00 | -2.61 -2.62", "C2 | -1.50 0.89 -1.51 | 0.00 0.00 0.01 | 0.00 0.00 | -2.62 -2.62", "C3 | -0.01 -1.71 -1.51 | 0.00 0.01 0.01 | 0.02 0.00 | -2.60 -2.62", "Si1 | 1.61 -0.87 1.67 | -0.04 -0.01 -0.02 | 0.04 0.00 | 2.72 2.70", "Si2 | -1.62 -0.86 1.68 | 0.05 -0.03 -0.03 | 0.06 0.00 | 2.70 2.70", "Si3 | -0.02 1.88 1.70 | 0.01 -0.04 -0.05 | 0.12 0.00 | 2.63 2.70", "C4 | -1.55 -2.64 1.02 | -0.01 -0.03 0.01 | 0.06 0.00 | -2.80 -2.86", "C5 | 1.55 -2.66 1.02 | 0.00 -0.01 0.00 | 0.04 0.00 | -2.82 -2.87", "C6 | 1.54 2.68 1.02 | 0.01 0.04 0.01 | 0.06 0.00 | -2.81 -2.87", "C7 | -1.56 2.69 1.02 | 0.00 0.03 0.01 | 0.04 0.00 | -2.83 -2.87", "C8 | -3.13 0.03 1.02 | 0.01 -0.01 0.00 | 0.01 0.00 | -2.86 -2.86", "C9 | -0.01 1.81 3.56 | 0.00 0.01 0.00 | 0.03 0.00 | -2.83 -2.85", "Si4 | 1.53 4.47 1.66 | 0.01 0.01 -0.01 | 0.02 0.00 | 2.84 2.86", "Si5 | -1.55 4.48 1.66 | 0.00 0.00 -0.01 | 0.01 0.00 | 2.85 2.86"]}, "curves_in_HSE06": {"columns": "x | Q in u½Å | the cell's energy in eV above its own minimum, of B_C–P_Si(+1) | of B_C–P_Si(0). Brackets mark a point that the curve leaves out, as one charge's electrons are changing their state there or before it, and a dash one that wasn't obtained.", "points": ["-3.31 | -2.53 | 2.591 | 4.942", "-2.42 | -1.85 | 1.395 | 3.235", "-1.59 | -1.21 | 0.601 | 1.918", "-0.78 | -0.60 | 0.146 | 0.946", "0.00 | 0.00 | 0.000 | 0.307", "0.25 | 0.19 | 0.014 | 0.175", "0.50 | 0.38 | 0.056 | 0.079", "0.75 | 0.57 | 0.123 | 0.020", "1.00 | 0.76 | (0.205) | 0.000", "1.67 | 1.27 | (0.420) | 0.147", "2.34 | 1.78 | – | 0.613", "3.00 | 2.29 | – | 1.414", "3.67 | 2.80 | – | 2.617"]}, "host_crystal": {"primitive_cell_Å": ["3.0779 0.0000 0.0000", "-1.5390 2.6655 0.0000", "0.0000 0.0000 10.0772"], "supercell_matrix": [[0, 4, 0], [2, -1, -1], [-5, -2, 0]], "nearest_image_Å": 12.3, "means_over_directions_in_r²SCAN": {"optical_permittivity": 6.64, "static_permittivity": 10.0, "mean_longitudinal_optical_phonon_meV": 121}, "masses_of_one_band_and_valley_in_HSE06": {"electron": {"density_of_states": 0.35, "harmonic_mean": 0.34}, "hole": {"density_of_states": 1.6, "harmonic_mean": 0.68}}}, "notes_on_the_results": {"notes_with_values_in_HSE06_unless_they_name_another_method": ["In HSE06 and HISS the carrier changes its orbital on the defect between the minima. The curves keep to one orbital, so barriers beyond that change are less sure.", "In r²SCAN the level lies outside the gap, so one of the two charges would give up its carrier to a band."]}, "run_times": ["HSE06 relaxation and search for lower electronic states in our DFT code, 3 runs (160 atoms): 19 to 34 s each on one H100.", "HSE06 in our DFT code: both charges' relaxations, the points of both curves, and the searches for lower electronic states (160 atoms): 158 s on one H100.", "HSE06 relaxation of the perfect supercell, and band edges in the primitive cell, in our DFT code (160 atoms): 12 s on one H200.", "HSE06 electron–phonon couplings with the band edges in our DFT code (160 atoms): 80 s on one H100.", "DD-r²SCAN in our DFT code: both charges' relaxations, the points of both curves, and the searches for lower electronic states (160 atoms): 220 s on one H100.", "DD-r²SCAN relaxation of the perfect supercell, and band edges in the primitive cell, in our DFT code (160 atoms): 15 s on one H100.", "HISS in our DFT code: both charges' relaxations, the points of both curves, and the searches for lower electronic states (160 atoms): 246 s on one H100.", "HISS relaxation of the perfect supercell, and band edges in the primitive cell, in our DFT code (160 atoms): 33 s on one H200.", "r²SCAN in our DFT code: both charges' relaxations, the points of both curves, and the searches for lower electronic states (160 atoms): 728 s on 32 vCPUs (Intel Xeon 6975P-C).", "r²SCAN relaxation of the perfect supercell, and band edges in the primitive cell, in our DFT code (160 atoms): 17 s on 32 vCPUs (AMD EPYC)."]}